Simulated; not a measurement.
{"formula": "LaAlIrO6", "space_group": "P-31c", "property": "electronic permittivity and Born charges", "method": {"name": "HSE06 perturbation theory, with the ions held, on the structure from r²SCAN, in its magnetic order and averaged over that order's domains", "program": "dft", "known_error": "In our tests of HSE06 on 15 magnetic insulators, beside four in which it gave no value or didn't finish, the electronic permittivity was typically 6% from the measured one, and no crystal's mean error was much over 10%, except in two compounds of Eu, whose values were 20 and 51% too high, but no tested crystal had a moment on a 4d or 5d metal."}, "notes": ["The indices and the reflectance, at normal incidence, hold well below the gap and above the vibrations, and the polarisability is by Clausius and Mossotti's relation. A single permittivity is a mean over directions, and the single index and the reflectance follow from the mean electronic permittivity. The principal indices are listed lowest first, and the birefringence is their spread.", "Tensors have x along a and y in the plane of a and b, and a Born tensor is that of the atom at its site's listed position, with a row for each direction of the field.", "The structure's stability wasn't tested in HSE06.", "The values leave out spin–orbit coupling.", "The remaining notes are on the crystal's structure and ground state.", "The magnetic orders were compared without spin–orbit coupling, which is strong on Ir, and can change which is lowest.", "r²SCAN can choose the wrong magnetic order, or give one to a crystal that really has none."], "caution": "Some of these results are doubtful; see the notes after them.", "structure": {"cell": {"a": 5.056, "c": 10.434}, "sites": [["La", "2b", 0, 0, 0], ["Al", "2c", "1/3", "2/3", 0.25], ["Ir", "2d", "2/3", "1/3", 0.25], ["O", "12i", 0.0035, 0.3739, 0.1488]], "relaxed_in": "r²SCAN", "starting_structure": "a calculated one from the Alexandria database"}, "values": {"electronic_permittivity": 5.22, "refractive_index": 2.28, "principal_refractive_indices": [2.182, 2.334, 2.334], "birefringence": 0.153, "reflectance_below_the_gap": 0.153, "electronic_polarisability_Å3_per_formula_unit": 16.1, "electronic_permittivity_tensor": [[5.45, 0, 0], [0, 5.45, 0], [0, 0, 4.76]], "born_charges_e": [{"site": "La", "mean": 4.88, "tensor": [[4.08, -1.1, 0], [1.1, 4.08, 0], [0, 0, 6.49]]}, {"site": "Al", "mean": 3.1, "tensor": [[4.3, 0, 0], [0, 4.3, 0], [0, 0, 0.7]]}, {"site": "Ir", "mean": 5.93, "tensor": [[6.43, 0, 0], [0, 6.43, 0], [0, 0, 4.94]]}, {"site": "O", "mean": -2.32, "tensor": [[-3.2, -0.05, 1.24], [-0.4, -1.73, -0.11], [1.13, -0.54, -2.02]]}]}, "ground_state": {"method": "r²SCAN", "program": "dft", "energy_above_hull_meV_per_atom": 16, "magnetic_order": "antiferromagnetic", "kind_of_order_is_decided_in_this_method": false}, "notes_on_the_results": {"notes": ["Where the gap without exact exchange is narrow or closed, as it is here, HSE06's electronic permittivity can be far off.", "The remaining notes are on the crystal's structure and ground state.", "The magnetic order is undecided, since the states that were compared may fill their orbitals differently.", "Without a U, the gap in r²SCAN of a compound with moments on an open d shell can be several times too narrow."]}, "run_times": {"this_property": ["HSE06 single point (36 atoms, 20 k-points, spin-polarised): 72 s on 16 vCPUs (AMD EPYC).", "HSE06 DFPT permittivity and Born charges with their ground state (36 atoms, 20 k-points, further k-points of its own for the field's response, spin-polarised): 9.4 min on 32 vCPUs (AMD EPYC).", "Together these used 5.3 vCPU-hours."]}}